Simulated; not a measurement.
{"formula": "BiZrO4", "space_group": "P-1", "property": "elastic stiffness", "method": {"name": "r²SCAN, from the stresses under strains of about 1% with the atoms relaxed, at 0 K", "program": "dft", "known_error": "In our tests of r²SCAN on semiconductors and insulators without moments, the bulk modulus was typically 6% from the measured one (167 crystals), and the shear modulus 4%, mostly too high (57)."}, "notes": ["The constants are the independent ones, in Voigt's notation, with x along a and y in the plane of a and b.", "The first three moduli are a polycrystal's, as Hill's means of Reuss's and Voigt's bounds, and they give the sound speeds and the Debye temperature. The hydrostatic bulk modulus is a single crystal's, in the limit of zero pressure. The minimum conductivity is Cahill's estimate of what vibrations alone would carry in the same solid fully disordered, at high temperature, and isn't the crystal's.", "An elastically stable crystal can still have unstable vibrations.", "The values leave out spin–orbit coupling.", "The remaining notes are on the crystal's structure and ground state.", "The gap in r²SCAN is typically 20 to 30% too narrow, by our tests."], "caution": "Some of these results are doubtful; see the notes after them.", "structure": {"cell": {"a": 5.372, "b": 7.734, "c": 7.728, "alpha": 95.27, "beta": 88.66, "gamma": 94.99}, "sites": [["Bi", "2i", 0.2242, 0.3334, 0.1807], ["Bi", "2i", 0.2492, 0.8669, 0.1423], ["Zr", "2i", 0.2647, 0.3551, 0.6748], ["Zr", "2i", 0.3023, 0.8412, 0.6083], ["O", "2i", -0.0032, 0.0981, 0.2158], ["O", "2i", 0.0595, 0.7931, 0.4032], ["O", "2i", 0.1145, 0.3084, 0.9236], ["O", "2i", 0.1038, 0.5868, 0.6895], ["O", "2i", 0.4447, 0.1005, 0.6409], ["O", "2i", 0.4191, 0.3391, 0.426], ["O", "2i", 0.4048, 0.5802, 0.1799], ["O", "2i", 0.4972, 0.8377, 0.8648]], "relaxed_in": "r²SCAN", "starting_structure": "a calculated one from the Materials Project"}, "values": {"bulk_modulus_GPa": 116, "shear_modulus_GPa": 42.7, "young_modulus_GPa": 114, "poisson_ratio": 0.34, "elastically_stable": true, "elastic_constants_GPa": {"C11": 244, "C12": 93.5, "C13": 96.7, "C22": 222, "C23": 78.7, "C33": 240, "C44": 32.4, "C55": 62.2, "C66": 55.1, "C14": 38.2, "C15": 2.6, "C16": 0.7, "C24": 21.2, "C25": -1.7, "C26": -20.1, "C34": 9.2, "C35": -11.9, "C36": -7.3, "C45": -4.3, "C46": 24.1, "C56": 17.8}, "density_g_per_cm3": 7.6, "hydrostatic_bulk_modulus_GPa": 93.9, "bulk_modulus_bounds_GPa": [93.9, 138], "shear_modulus_bounds_GPa": [26.3, 59.1], "universal_anisotropy_index": 6.7, "bulk_over_shear_modulus": 2.72, "young_moduli_along_x_y_z_GPa": [141, 148, 184], "linear_compressibilities_along_x_y_z_per_TPa": [4.33, 4.62, 1.69], "longitudinal_sound_speed_km_per_s": 4.77, "transverse_sound_speed_km_per_s": 2.37, "mean_sound_speed_km_per_s": 2.66, "debye_temperature_K": 335, "minimum_lattice_thermal_conductivity_W_per_m_K": 0.94}, "ground_state": {"method": "r²SCAN", "program": "dft", "energy_above_hull_meV_per_atom": 44, "magnetic_order": "none"}, "notes_on_the_results": {"notes": ["The crystal is so anisotropic that its polycrystal's moduli are only a rough guide.", "The remaining notes are on the crystal's structure and ground state.", "The crystal's relaxation moved far from the starting structure.", "Learned potentials relaxed some other structures of this formula and put them higher, and DFT didn't calculate them, so one may still be lower."]}, "run_times": {"this_property": ["r²SCAN relaxation in a fixed cell for the elastic constants, 13 runs (24 atoms, 60 k-points): from 53 s (8 steps) to 3.5 min (7 steps) on 4 vCPUs, summing to 25 min."]}}